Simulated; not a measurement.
{"formula": "MoCr2Si6", "space_group": "C222", "property": "effective masses", "method": {"name": "r²SCAN without spin–orbit coupling or phonons, as the bare bands' conductivity masses, averaged over each edge's carriers at 300 K", "program": "The DFT code and BoltzTraP2 26.3.1", "known_error": "We have no test on the edges of a gap that may lie between d levels, whose masses depend strongly on the functional."}, "notes": ["A carrier's mass is the harmonic mean over directions.", "The distance to the next band is the least at one k-point, among the states within 0.1 eV of the edge.", "Coordinates of k are in the reciprocal axes of the conventional cell.", "The remaining notes are on the crystal's structure and ground state.", "r²SCAN puts the magnetic metals Cr, Fe and Co too low in energy beside many of their compounds, so one that has been made can seem unstable, most of all where that element is among its competing phases.", "In an intermetallic compound, boride, carbide or silicide of a transition metal, the gap in r²SCAN can be too wide as well as too narrow."], "caution": "Some of these results are doubtful; see the notes after them.", "values": {"electron_mass_mₑ": 0.82, "electron_masses_by_direction_mₑ": {"along a": 0.64, "along b": 0.73, "along c": 1.4}, "electron_density_of_states_mass_mₑ": 1.4, "effective_density_of_conduction_states_at_300_K_per_cm3": 4.3e+19, "conduction_bottom_at": "zone-boundary point k = (0.5, 0.5, 0)", "distance_to_the_next_conduction_band_eV": 0.24, "hole_mass_mₑ": 0.86, "hole_masses_by_direction_mₑ": {"along c": 0.67, "along a": 0.93, "along b": 1.1}, "hole_density_of_states_mass_mₑ": 1.3, "effective_density_of_valence_states_at_300_K_per_cm3": 3.9e+19, "valence_top_at": "zone-boundary point k = (0.5, 0.5, 0.5)", "distance_to_the_next_valence_band_eV": 0.69}, "structure": {"cell": {"a": 4.468, "b": 7.693, "c": 6.399}, "sites": [["Mo", "2a", 0, 0, 0], ["Cr", "4k", 0.25, 0.25, 0.6649], ["Si", "4g", 0, 0.3335, 0], ["Si", "8l", 0.2442, 0.4154, 0.3392]], "relaxed_in": "r²SCAN", "starting_structure": "a calculated one from the Alexandria database"}, "ground_state": {"method": "r²SCAN", "program": "dft", "energy_above_hull_meV_per_atom": 48, "magnetic_order": "none"}, "notes_on_the_results": {"notes": ["The gap of these bands, 0.43 eV, is well under HSE06's with spin–orbit coupling, 1.10, but HSE06 can overstate the gaps of such compounds, so either may be the nearer."]}, "run_times": {"this_property": ["r²SCAN single point with band energies (9 atoms, 192 k-points, bands at 90 k-points): 15 s on 4 vCPUs (AMD EPYC).", "r²SCAN single point with band energies, 4 runs (9 atoms, 192 k-points): from 10 s (bands at 255 k-points) to 12 s (bands at 320 k-points) on 16 vCPUs (AMD EPYC), summing to 45 s.", "BoltzTraP2, band interpolation and Boltzmann transport (9 atoms, 4 bands, 587 irreducible k-points): 7 s on 4 vCPUs (AMD EPYC).", "Together these used 13 vCPU-minutes."]}}